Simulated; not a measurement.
{"fragment": "SiHOC(CH3)(CHC(CH3)(O))", "formula": "SiC5H8O2", "face": "Pt(111)", "about": "Part of a network of reactions for the thermal atomic layer deposition of Pt on itself. The slab was cut from the crystal at rev-vdW-DF2's lattice (a = 3.954 Å), and is 6.8 Å thick, with its lowest 50% of atoms held. In rev-vdW-DF2's tests of this slab with Cl, CO and an adatom, a finer k-mesh than the energies' moved an energy of adsorption by up to 0.02 eV (1.5%), a wider cell (where the site was the same) by 0.03 eV (1.7%), and more held layers by 0.04 eV (2.7%), where the percentages are of those energies' mean size.", "method": "Plane-wave PAW DFT. rev-vdW-DF2 made the structures and vibrations, from starts that learned potentials proposed, and r²SCAN+rVV10, optB88-vdW and RPBE are single points on those structures. optB88-vdW is close kin to rev-vdW-DF2, so their agreement shows little, and RPBE has no dispersion, so it binds large fragments too weakly. A star marks what is adsorbed. Each fragment is alone in its cell on a clean face, where a film that grows is crowded and rough. Energies are electronic, with no zero-point energy unless they say so. The slab is Pt76, with its lowest 38 atoms held, in a cell of 1.29 nm² by 25 Å, with a dipole correction. Its k-mesh is 2×2 shifted for structures and 3×3 shifted for energies, which are extrapolated from a Gaussian smearing of 0.2 eV. Each energy had a search for lower electronic states. rev-vdW-DF2's also tested for a magnet, and the other methods have spin only where it found one. Free molecules and solids were relaxed in rev-vdW-DF2 too, in cells and meshes of their own, and each method has one cutoff for them and the slab. Atoms count as bonded within 1.22 times the sum of their covalent radii plus 0.1 Å, and hollows of different stacking aren't told apart. Wavenumbers are with the slab held still, so by the reduced mass the stretch of a bond to one of its atoms is too low, by up to about half where that atom is much the lighter.", "search": "The learned potential PET-MAD relaxed 112 starts, which were made by docking it at random sites. It then tried 96 changes to the lowest. Another learned potential relaxed 144 more starts. DFT relaxed 5 of the proposed structures.", "known_errors": ["Against 9 binding energies of H, O and small molecules on Ru, Rh and Ir, derived from measurements, the mean absolute error was 0.33 eV (29% of the mean size) in rev-vdW-DF2, 0.49 (43%) in r²SCAN+rVV10, 0.33 (29%) in optB88-vdW and 0.29 (25%) in RPBE. In rev-vdW-DF2, all of them were too strong. RPBE's error is mostly that of NH₃ and two alkanes, which it binds too weakly or not at all. In rev-vdW-DF2, 7 differences between them of over 0.2 eV (0.61 on average) were 25% off, and 100% had the right sign. So rev-vdW-DF2 missed our pass mark (0.2 eV and 25%, with differences under 50% off and 85% right in sign). Trends between faces are barely tested. No measured case had a halogen, a precursor or a large ligand, or was on Mo or a compound.", "A random 75 early fragments were searched again, about three times as hard and from another seed. In rev-vdW-DF2 that found a state over 0.1 eV lower (3% of a mean formation energy) in 6 of them, by at most 0.8 eV. The larger ones among them had had about 50 to 65 starts on PET-MAD, where later ones have 112."], "first_starts_that_became_something_else_on_PET-MAD": {"SiOC(CH3)(CHC(CH3)(O))* + H*": 21, "cyclo[C(CH3)CHC(CH3)OSiHO]*": 15, "cyclo[C(CH3)CHC(CH3)OSiO]* + H*": 4, "cyclo[C(CH3)(CHC(CH3)(O))OSi]* + H*": 3, "others": 3}, "formation_energy_eV": {"reaction": "5 CH4(g) + 2 H2O(g) + SiH4(g) → SiHOC(CH3)(CHC(CH3)(O))* + 10 H2(g)", "rev-vdW-DF2": 1.83, "r²SCAN+rVV10": 1.93, "optB88-vdW": 1.78, "RPBE": 4.78, "range": "3.00 eV, 116% of their mean size (0.15 eV without RPBE)", "signs": "agree"}, "in_rev-vdW-DF2": {"bonded": "O to 1 Pt; C to 1 Pt (×2); Si to 3 Pt", "bonds_to_the_slab_Å": {"O6–Pt(s)": [2.19], "C7–Pt(s)": [2.14], "C9–Pt(s)": [2.12], "Si15–Pt(s)": [2.31, 2.32, 2.85]}, "own_bonds_Å": {"C1–C5": 1.5, "C5–O6": 1.26, "C5–C7": 1.47, "C7–C9": 1.53, "C9–C10": 1.52, "C9–O14": 1.41, "O14–Si15": 1.67, "Si15–H16": 1.49}, "bader_charge_e": 0.97, "bader_charges_e": {"C1": 0.01, "C5": 0.83, "O6": -1.05, "C7": -0.06, "C9": 0.46, "C10": 0.03, "O14": -1.3, "Si15": 2.4}, "work_function_eV": {"clean": 5.95, "with_it": 4.98}, "d_band_centre_of_the_bonded_atoms_when_clean_eV": -2.18, "largest_move_of_a_slab_atom_Å": 0.19, "wavenumbers_cm-1": "55 89 98 121 136 198 215 240 242 266 274 300 339 391 459 483 492 543 594 612 725 780 801 906 941 955 971 988 1023 1076 1118 1174 1305 1335 1346 1395 1413 1415 1422 1490 2148 2911 2940 2997 3005 3008 3058 3059", "poses_and_their_eV_above_it_on_the_structures_mesh": [["O to 1 Pt; C to 1 Pt (×2); Si to 3 Pt", 0.0], ["O to 1 Pt; C to 1 Pt (×2); Si to 3 Pt", 0.12], ["C to 1 Pt (×3); O to 1 Pt; Si to 3 Pt", 0.26]], "structure_Å": "C1 0.00 0.00 3.58; H2 0.06 1.09 3.64; H3 -1.02 -0.31 3.30; H4 0.22 -0.44 4.57; C5 0.98 -0.53 2.58; O6 1.88 0.25 2.15; C7 0.90 -1.94 2.18; H8 0.12 -2.49 2.72; C9 2.22 -2.73 2.23; C10 3.39 -2.15 3.02; H11 3.71 -1.17 2.65; H12 4.23 -2.85 2.95; H13 3.09 -2.07 4.08; O14 1.96 -4.00 2.79; Si15 1.59 -5.34 1.86; H16 1.26 -6.33 2.93; Pt(s) 2.41 -0.04 0.04; Pt(s) 0.16 -1.79 0.18; Pt(s) 2.71 -2.86 0.18; Pt(s) 0.35 -4.58 0.05; Pt(s) 3.06 -5.69 0.10; Pt(s) 0.76 -7.35 0.01"}, "run_times": ["a search for a fragment's poses with the learned potential PET-MAD (92 atoms): 735 s on 16 vCPUs (Intel Xeon).", "relaxations with a learned potential, and not DFT (92 atoms): 23 s on one shared H100.", "rev-vdW-DF2 relaxation of a slab, 6 runs (76 to 92 atoms): 85 to 526 s each on 16 vCPUs (AMD EPYC, Intel Xeon).", "rev-vdW-DF2 single point on a slab, with a search for lower electronic states, 3 runs (76 to 92 atoms): 26 to 705 s each on 16 vCPUs (AMD EPYC, Intel Xeon).", "r²SCAN+rVV10 single point on a slab, with a search for lower electronic states, 2 runs (76 to 92 atoms): 201 to 294 s each on 16 vCPUs (AMD EPYC).", "optB88-vdW single point on a slab, with a search for lower electronic states, 2 runs (76 to 92 atoms): 106 to 164 s each on 16 vCPUs (AMD EPYC, Intel Xeon).", "RPBE single point on a slab, with a search for lower electronic states, 2 runs (76 to 92 atoms): 88 to 102 s each on 16 vCPUs (Intel Xeon).", "rev-vdW-DF2 force constants of an adsorbate by finite differences in the DFT code, 3 runs (92 atoms): 971 to 1,622 s each on 16 vCPUs (Intel Xeon)."]}